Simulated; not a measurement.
{"formula": "Cs2IrF6", "space_group": "P-3m1", "property": "magnetic ordering temperature, exchange couplings and magnons", "method": {"name": "r²SCAN fit to collinear orders' energies, with a classical Monte Carlo", "program": "The DFT code and UppASD 6.0.2", "known_error": "On insulators in our tests, it came within a quarter of the measured ordering temperature for 8 of 17, and was mostly too high."}, "notes": ["These values belong to the calculated collinear order, which may well not be the real one, and another order would have others.", "The couplings are from the energies of collinear orders, with the relaxed crystal held. 12 runs were made, in cells of up to 36 atoms. The k-meshes have 36 to 75 points.", "The magnons are from linear spin-wave theory without anisotropy.", "The Curie–Weiss temperature is much rougher than an ordering temperature, and can have the wrong sign where couplings compete.", "A coupling's neighbours are the number of such pairs that an atom of its first site has, on average.", "With the same couplings, quantum spins S would have mean-field and Curie–Weiss temperatures (S + 1)/S times as large as these classical ones.", "The values leave out spin–orbit coupling.", "The remaining notes are on the crystal's structure and ground state.", "With spin–orbit coupling a gap in r²SCAN is usually too narrow, so it needn't be nearer the real one than the gap without.", "The magnetic orders were compared without spin–orbit coupling, which is strong on Ir, and can change which is lowest.", "r²SCAN can choose the wrong magnetic order, or give one to a crystal that really has none."], "caution": "The crystal's structure or ground state is in some doubt; see the notes after the results.", "structure": {"cell": {"a": 6.237, "c": 4.991}, "sites": [["Cs", "2d", "1/3", "2/3", 0.2925], ["Ir", "1a", 0, 0, 0], ["F", "6i", 0.1504, 0.8496, 0.7835]], "relaxed_in": "r²SCAN", "starting_structure": "a measured one from the Crystallography Open Database"}, "values": {"neel_temperature_K": 1.9, "mean_field_temperature_K": 3.7, "curie_weiss_temperature_K": -2.2, "model_keeps_the_order": true, "magnon_bandwidth_meV": 2.1, "fastest_magnon_speed_km_per_s": 1.2, "slowest_magnon_speed_km_per_s": 0.48, "mean_spins_with_what_they_induce_μB": {"Ir": 1.0}, "chief_couplings": [{"pair": "Ir–Ir", "distance_Å": 4.99, "neighbours": 2, "spins": "opposed", "J_meV": -0.39}, {"pair": "Ir–Ir", "distance_Å": 6.24, "neighbours": 6, "spins": "parallel", "J_meV": 0.03}, {"pair": "Ir–Ir", "distance_Å": 7.99, "neighbours": 12, "spins": "opposed", "J_meV": 0.0}]}, "ground_state": {"method": "r²SCAN", "program": "dft", "energy_above_hull_meV_per_atom": 0, "magnetic_order": "antiferromagnetic", "kind_of_order_is_decided_in_this_method": false}, "notes_on_the_results": {"notes": ["They are fitted to E = −Σ J e·e over pairs of unit vectors, so a positive J favours parallel spins. There are 3 couplings, out to 8.0 Å, which take in those of longer bonds. The fit misses the energies by 0.00 meV per spin, where those energies span 0.91 meV per spin.", "All of one atom's couplings add up to: Ir +0.96 meV. In such a sum each counts as positive where it favours this order. In the model, parallel spins lie 0.77 meV per spin above this order, with the structure held.", "In the model this order is stable against every small turn, so no spiral, canting or other order lies lower.", "The remaining notes are on the crystal's structure and ground state.", "The magnetic order is undecided, since the lowest states are too close to rank with confidence.", "The gap depends on the order: in r²SCAN and on the same k-points, another state, with a net moment of 1.0 μB per formula unit, has a gap that is 0.06 eV narrower.", "Without a U, the gap in r²SCAN of a compound with moments on an open d shell can be several times too narrow.", "Spin–orbit coupling takes the ground state's largest spin moment from 0.52 to 0.29 μB."]}, "run_times": {"this_property": ["r²SCAN single point, 2 runs (18 atoms, 75 k-points, spin-polarised): 13 s each on 4 vCPUs (AMD EPYC).", "r²SCAN single point, 10 runs (spin-polarised): from 9 s (18 atoms, 60 k-points) to 24 s (36 atoms, 36 k-points) on 16 vCPUs (AMD EPYC), summing to 3.0 min.", "UppASD, classical Heisenberg Monte Carlo temperature scan with the model's ground state and spin waves (2 spins and 20 couplings per cell, supercells of some thousands of spins): 15 s on 16 vCPUs (AMD EPYC).", "Together these used 53 vCPU-minutes."]}}